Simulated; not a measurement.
{"formula": "Ag2Co3F8", "space_group": "C2/m", "property": "dielectric response", "method": {"name": "r²SCAN+U (U = 2.3 eV on Co) finite displacements for the vibrations and the Born charges, by forces and Berry phases, and HSE06 perturbation theory for the electronic permittivity, at 0 K, in its magnetic order", "program": "dft", "known_error": "In our tests of this method on magnetic insulators in which HSE06 gave a value, most of them with a U, the electronic permittivity was typically 5% from the measured one (12 crystals, whose mean errors reached 10%), and the static one typically 7% (15, many measured at room temperature, whose mean errors reached 21%)."}, "notes": ["Perturbation theory here doesn't take r²SCAN with spin, so the electronic permittivity is HSE06's, on the same structure.", "The indices and the reflectance, at normal incidence, hold well below the gap and above the vibrations, and the polarisability is by Clausius and Mossotti's relation. A single permittivity is a mean over directions, and the single index and the reflectance follow from the mean electronic permittivity. The principal indices are listed lowest first, and the birefringence is their spread.", "Tensors have x along a and y in the plane of a and b, and a Born tensor is that of the atom at its site's listed position, with a row for each direction of the field. An element's sites are numbered in the structure's order.", "The listed frequencies are harmonic, at Γ and transverse, with each degenerate set given once. Stability away from Γ wasn't calculated.", "The remaining notes are on the crystal's structure and ground state.", "In our tests on five chlorides and bromides, the gap in r²SCAN with a U was up to 1.5 eV too narrow. We have tested no fluoride, whose gap may be several eV too narrow.", "r²SCAN+U can choose the wrong magnetic order, or give one to a crystal that really has none."], "caution": "The crystal's structure or ground state is in some doubt; see the notes after the results.", "structure": {"cell": {"a": 10.75, "b": 6.272, "c": 5.4, "beta": 93.64}, "sites": [["Ag", "4i", 0.2811, 0, 0.9797], ["Co", "2a", 0, 0, 0], ["Co", "4h", 0, 0.2548, 0.5], ["F", "4i", 0.0975, 0, 0.6758], ["F", "4i", 0.3969, 0, 0.3561], ["F", "8j", 0.0978, 0.226, 0.1914]], "relaxed_in": "r²SCAN+U (U = 2.3 eV on Co)", "starting_structure": "a calculated one from the Alexandria database"}, "values": {"static_permittivity": 6.66, "electronic_permittivity": 2.47, "ionic_permittivity": 4.19, "refractive_index": 1.57, "principal_refractive_indices": [1.557, 1.565, 1.591], "birefringence": 0.034, "reflectance_below_the_gap": 0.049, "electronic_polarisability_Å3_per_formula_unit": 14.3, "static_permittivity_tensor": [[7.72, 0, -0.57], [0, 6.33, 0], [-0.57, 0, 5.92]], "electronic_permittivity_tensor": [[2.43, 0, -0.01], [0, 2.53, 0], [-0.01, 0, 2.45]], "born_charges_e": [{"site": "Ag", "mean": 1.35, "tensor": [[1.5, 0, 0.08], [0, 1.22, 0], [0.03, 0, 1.32]]}, {"site": "Co1", "mean": 2.12, "tensor": [[2.06, 0, 0.25], [0, 2.15, 0], [0.15, 0, 2.14]]}, {"site": "Co2", "mean": 2.2, "tensor": [[1.87, 0, -0.22], [0, 2.35, 0], [-0.09, 0, 2.38]]}, {"site": "F1", "mean": -1.14, "tensor": [[-1.06, 0, -0.14], [0, -1.09, 0], [-0.21, 0, -1.28]]}, {"site": "F2", "mean": -1.14, "tensor": [[-1.01, 0, -0.39], [0, -1.3, 0], [-0.38, 0, -1.11]]}, {"site": "F3", "mean": -1.16, "tensor": [[-1.17, -0.22, 0.27], [-0.2, -1.13, -0.24], [0.29, -0.16, -1.19]]}], "infrared_active_frequencies_cm-1": [72, 73, 95, 129, 163, 171, 181, 197, 246, 267, 271, 329, 346, 364, 368, 386, 413, 414], "permittivity_that_each_adds": [0.48, 0.79, 0.79, 0.04, 0.19, 0.01, 0.02, 0.1, 0.04, 0.04, 0.15, 0.33, 0.4, 0.19, 0.4, 0.14, 0.07, 0.0], "other_optical_frequencies_cm-1": [45, 68, 75, 86, 136, 144, 174, 209, 232, 244, 262, 296, 297, 324, 365, 379, 419, 442], "highest_polar_longitudinal_frequency_cm-1": 480}, "ground_state": {"method": "r²SCAN+U", "program": "dft", "energy_above_hull_meV_per_atom": 62, "magnetic_order": "ferromagnetic", "kind_of_order_is_decided_in_this_method": false}, "notes_on_the_results": {"notes": ["Of the 4.19 that the ions add to the mean permittivity, 0.79 comes from the vibration at 95 cm⁻¹ (kinetic energy 46% F, 42% Ag and 12% Co), 0.79 from that at 73 cm⁻¹ (38% Co, 33% Ag and 30% F) and 0.48 from that at 72 cm⁻¹ (56% Ag, 26% Co and 18% F). The polar vibrations' mean frequency, weighted by what each adds and taken over inverse squares, is 108 cm⁻¹.", "The lowest optical vibration's kinetic energy is 72% Ag, 17% Co and 12% F, and the highest one's 93% F.", "The structure's symmetry forbids piezoelectricity.", "For comparison, the crystal was relaxed again and calculated wholly in PBEsol, with a U of 3.32 eV on Co. Its volume there is 1.1% smaller. Its gap on the k-mesh is then 1.55 eV. That gives a mean electronic permittivity of 2.99 and a static one of 7.54, with the lowest vibration at 31 cm⁻¹. That relaxation, and any run in PBEsol with phonons or Berry phases, count in this record's times, but not in its values.", "The remaining notes are on the crystal's structure and ground state.", "The magnetic order is undecided, since the lowest states are too close to rank with confidence.", "The gap depends on the order: in r²SCAN+U and on the same k-points, another state, with opposed spins and no net moment, has a gap that is 0.08 eV wider."]}, "run_times": {"this_property": ["r²SCAN+U finite-difference Γ-point phonons with their ground state (13 atoms, 96 k-points, spin-polarised): 8.7 min on 16 vCPUs (Intel Xeon).", "r²SCAN+U single point with Berry-phase polarisation, 24 runs (13 atoms, 150 k-points, spin-polarised): 15 to 80 s each on 16 vCPUs, summing to 17 min.", "HSE06 single point (13 atoms, 30 k-points, spin-polarised): 5.1 min on 16 vCPUs (Intel Xeon).", "HSE06 DFPT permittivity and Born charges with their ground state (13 atoms, 30 k-points, spin-polarised): 33 min on 16 vCPUs (Intel Xeon).", "PBEsol+U single point, 4 runs (13 atoms, spin-polarised): from 11 s to 19 s (both of those: 50 k-points) on 4 vCPUs (Intel Xeon), summing to 56 s.", "PBEsol+U single point (13 atoms, 216 k-points, spin-polarised): 19 s on 16 vCPUs (Intel Xeon).", "PBEsol+U search for the lowest filling of the orbitals, 2 runs (13 atoms, 18 k-points, spin-polarised, light settings): 13 s to 4.3 min each on 4 vCPUs (Intel Xeon).", "PBEsol+U relaxation (13 atoms, 50 k-points, spin-polarised, 7 steps): 27 s on 16 vCPUs (Intel Xeon).", "PBEsol+U single point with band energies, 2 runs (13 atoms, 216 k-points, spin-polarised): 12 s (bands at 15 k-points) and 21 s (bands at 102 k-points) on 16 vCPUs (Intel Xeon).", "PBEsol+U DFPT Γ-point phonons, permittivity and Born charges with their ground state (13 atoms, 90 k-points, 6×6×6 k-mesh for the field's response in a reduced basis, spin-polarised): 16 min on 16 vCPUs (Intel Xeon).", "Together these used 22 vCPU-hours."]}}